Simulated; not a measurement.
{"formula": "Ba3CrS5", "space_group": "P6_3/mcm", "property": "Bader charges", "method": {"name": "r²SCAN, with Bader's analysis of the density", "program": "our DFT code", "known_error": "In our tests on over 100 crystals, our DFT code's and VASP's mean charges of an element differed by 0.01 e in the median, and by about 0.3 e at most, in perchlorates, where our DFT code's match a calculation with all the electrons."}, "notes": ["Sites are numbered by element in the order of the structure's list, and are given only where an element's atoms differ by 0.05 e or more.", "A Bader charge is not an oxidation state: in a salt it's usually smaller, and in an alloy it also counts how the atoms share the space.", "Our own script averages the atoms' charges, and gives any maximum of the density on a bond between two like atoms of a non-metal or metalloid to those atoms.", "Electrons between the atoms, as in an electride, count as an atom's unless the density has a maximum there.", "The remaining notes are on the crystal's structure and ground state.", "Without a U, r²SCAN can turn an insulating sulfide or selenide with moments into a metal, as r²SCAN did GaV₄S₈ in our tests, though most such metals had no gap in HSE06 either.", "r²SCAN can give a metal moments that are too large, or that the real one lacks, and can choose the wrong order."], "structure": {"cell": {"a": 9.222, "c": 6.099}, "sites": [["Ba", "6g", 0.3813, 0, 0.25], ["Cr", "2b", 0, 0, 0], ["S", "4d", "1/3", "2/3", 0], ["S", "6g", 0.7899, 0, 0.25]], "relaxed_in": "r²SCAN", "starting_structure": "a measured one from the Crystallography Open Database"}, "values": {"mean_charges_e": {"Ba": 1.46, "Cr": 1.4, "S": -1.16}, "charges_of_unlike_sites_e": {"S1": -1.09, "S2": -1.21}, "mean_basin_volumes_Å3": {"Ba": 25.2, "Cr": 9.9, "S": 27.8}}, "ground_state": {"method": "r²SCAN", "program": "our DFT code", "energy_above_hull_meV_per_atom": 73, "magnetic_order": "ferrimagnetic"}, "notes_on_the_results": {"notes": ["The remaining notes are on the crystal's structure and ground state.", "The crystal's relaxation began in space group P6_3cm with 18 atoms in the primitive cell, and ended within 0.03 Å of the higher symmetry of space group P6_3/mcm."]}, "run_times": {"this_property": ["Our DFT code, r²SCAN single point with Bader charges (18 atoms, 288 k-points, spin-polarised): 91 s on 16 vCPUs (AMD EPYC)."]}}